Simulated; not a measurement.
{"formula": "Sc3NiRu2Ga3", "space_group": "P-62m", "property": "Mössbauer parameters", "of": {"nucleus": "99Ru"}, "method": {"name": "r²SCAN", "program": "dft", "known_error": "In our tests its isomer shifts missed 11 measured ones by 0.06 mm/s on average, of a range of 1.9."}, "notes": ["The parameters are for atoms at rest. Velocities are for the γ ray of 89.4 keV. The coupling is eQVzz, for the excited level's tabulated quadrupole moment Q of +231 mb (Stone, IAEA, INDC(NDS)-0833, 2021).", "The isomer shift is against Ru metal, from the density at the nucleus by a straight line that is fitted to the measured shifts of 11 sites. Four of those are complex ions, which we calculated in salts of our own choice. We haven't compared this nucleus's calculated couplings with measured ones."], "caution": "Some of these results are doubtful; see the notes after them.", "structure": {"cell": {"a": 7.034, "c": 3.383}, "sites": [["Sc", "3f", 0.3965, 0, 0], ["Ni", "1a", 0, 0, 0], ["Ru", "2d", "1/3", "2/3", 0.5], ["Ga", "3g", 0.7411, 0, 0.5]], "relaxed_in": "r²SCAN", "starting_structure": "a calculated one from the Open Quantum Materials Database"}, "values": {"sites": {"Ru": {"isomer_shift_mm_per_s": -0.04, "quadrupole_coupling_mm_per_s": 0.38, "Vzz_1e21_V_per_m2": 4.94, "asymmetry": 0, "Vzz_axis": "along c"}}}, "ground_state": {"method": "r²SCAN", "program": "dft", "energy_above_hull_meV_per_atom": 55, "magnetic_order": "none"}, "notes_on_the_results": {"notes": ["At Ru, a coarser mesh of k-points changes the quadrupole coupling by 0.03 mm/s.", "By Löwdin's projections, Ru's d orbitals hold 7.60 electrons, and dxy + dx²−y² − (dxz + dyz)/2 − dz² is −0.01, with z along the axis of Vzz. These counts move charge from anions to cations, so they compare only between sites with like neighbours, and to about 0.03 electron. A positive imbalance makes Vzz more positive, but uneven p orbitals, which aren't counted, often outweigh it."]}, "run_times": {"this_property": ["r²SCAN single point with electric field gradients (9 atoms, 3,456 k-points): 23 s on 16 vCPUs (AMD EPYC).", "r²SCAN single point with electric field gradients (9 atoms, 1,539 k-points): 48 s on 4 vCPUs (AMD EPYC).", "r²SCAN single point (9 atoms, 735 k-points): 35 s on 4 vCPUs (AMD EPYC).", "Together these used 12 vCPU-minutes."]}}